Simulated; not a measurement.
{"formula": "Sr4SbP2", "space_group": "I-42d", "property": "Mössbauer parameters", "of": {"nucleus": "121Sb"}, "method": {"name": "r²SCAN+rVV10", "program": "dft", "known_error": "In our tests its isomer shifts missed 16 measured ones by 0.5 mm/s on average, and its quadrupole couplings missed 83 measured ones of various elements, three of them Sb's, by 10% in the median."}, "notes": ["The parameters are for atoms at rest. Velocities are for the γ ray of 37.13 keV. The coupling is eQVzz, for the ground level's tabulated quadrupole moment Q of −543 mb (Stone, IAEA, INDC(NDS)-0833, 2021).", "The isomer shift is against InSb, from the density at the nucleus by a straight line that is fitted to the measured shifts of 16 sites. In our tests that line put InSb itself at +0.47 mm/s, and not at zero. How well it ranks similar crystals hasn't been tested.", "Spin–orbit coupling is left out, which can move the gradients at and beside Sb. In our tests it moved some heavy elements' by next to nothing, and Bi's in Bi₂Se₃ by over half."], "structure": {"cell": {"a": 9.514, "c": 9.401}, "sites": [["Sr", "16e", 0.0723, 0.1733, 0.3145], ["Sb", "4a", 0, 0, 0], ["P", "8d", 0.3761, 0.25, 0.125]], "relaxed_in": "r²SCAN+rVV10", "starting_structure": "a calculated one from the Alexandria database"}, "values": {"sites": {"Sb": {"isomer_shift_mm_per_s": 0.98, "quadrupole_coupling_mm_per_s": -2.32, "Vzz_1e21_V_per_m2": 5.29, "asymmetry": 0, "Vzz_axis": "along c"}}}, "ground_state": {"method": "r²SCAN+rVV10", "program": "dft", "energy_above_hull_meV_per_atom": 84, "magnetic_order": "none"}, "notes_on_the_results": {"notes": ["By Löwdin's projections, Sb's valence shell holds 1.44 s and 3.86 p electrons, of which the p orbital along the axis of Vzz holds 1.26 electrons, and the two across it 1.30 each on average. These counts move charge from anions to cations, so they compare only between sites with like neighbours, and to about 0.03 electron. In our tests an imbalance of under 0.2 electron followed the gradient poorly. In a few test crystals an s electron was worth about −19 mm/s of shift, and a p electron +1."]}, "run_times": {"this_property": ["r²SCAN+rVV10 single point with electric field gradients, 2 runs (14 atoms): 18 s (6×6×6 k-mesh) and 24 s (8×8×8 k-mesh) on 16 vCPUs (AMD EPYC).", "r²SCAN+rVV10 single point (14 atoms, 6×6×6 k-mesh): 21 s on 16 vCPUs (AMD EPYC).", "Together these used 17 vCPU-minutes."]}}